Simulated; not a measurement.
{"formula": "Tl2NiCl5", "space_group": "P4/mmm", "property": "orbital make-up of the electronic states", "method": {"name": "r²SCAN+U+rVV10 (U = 2.4 eV on Ni), with Löwdin's projections of the states", "program": "our DFT code", "known_error": "In our tests on eleven compounds of Cr to Ni, VASP's U, which acts on other orbitals than our DFT code's, gave the d states 1 to 9 points more of the valence edge, in one made the lowest empty state another band's, and moved the d states' centre up by up to 0.4 eV and the anion's p down by up to 0.6 in the five where those were compared, while another choice of orbitals often changes a share by 10 to 60% of itself."}, "notes": ["Our DFT code projects the states on free atoms' orbitals, made orthogonal by Löwdin's method, and our own script averages over energy, so counts and shares are approximate.", "A shell's centre is the mean energy of the middle 80% of its filled states, over all its element's atoms, and its marks are the means around their 10% and 90% points. Its count includes its share of the bonds, so a formally empty shell has one too.", "Energies are from the valence-band top, and states are counted down to −12 eV, or −17 for Tl 6s, Tl 6p and Cl 3p. A shell may have gaps between its marks, so its centre is a mean and needn't be a level. Weight in a distant band can pull a mark far out, and the centre too.", "The U lowers the filled states of the shell that it acts on and raises the empty ones, so these figures depend on its size.", "The shares of the highest filled and the lowest empty state are means over any states that are degenerate with them. Those within 0.3 eV can differ, since a flatter band nearby can outweigh that state.", "The rest of the states lies in shells that aren't named, such as most elements' outer s, or in no orbital, as between the atoms. Most metals' empty p shells aren't projected on, so their neighbours' counts and shares take in part of that weight.", "These states are calculated without spin–orbit coupling, which would split Tl 6p.", "The remaining notes are on the crystal's structure and ground state.", "In our tests on five chlorides and bromides, the gap in r²SCAN with a U was up to 1.5 eV too narrow.", "r²SCAN+U+rVV10 can choose the wrong magnetic order, or give one to a crystal that really has none."], "caution": "The crystal's structure or ground state is in some doubt; see the notes after the results.", "structure": {"cell": {"a": 6.647, "c": 4.855}, "sites": [["Tl", "2e", 0, 0.5, 0.5], ["Ni", "1a", 0, 0, 0], ["Cl", "1b", 0, 0, 0.5], ["Cl", "4j", 0.2392, 0.2392, 0]], "relaxed_in": "r²SCAN+U+rVV10 (U = 2.4 eV on Ni)", "starting_structure": "a calculated one from the Alexandria database"}, "values": {"filled_shells": {"Tl 6s": {"electrons_per_atom": 2.0, "centre_eV": -2.73, "lower_mark_eV": -4.5, "upper_mark_eV": -0.3}, "Tl 6p": {"electrons_per_atom": 0.7, "centre_eV": null, "lower_mark_eV": null, "upper_mark_eV": -1.0}, "Ni 3d": {"electrons_per_atom": 8.3, "centre_eV": -3.42, "lower_mark_eV": -4.8, "upper_mark_eV": -1.4}, "Cl 3p": {"electrons_per_atom": 5.4, "centre_eV": -1.83, "lower_mark_eV": -4.2, "upper_mark_eV": -0.4}}, "shares_within_0.3_eV_of_the_valence_band_top_percent": {"Cl 3p": 74, "Tl 6s": 22, "Ni 3d": 3, "Tl 6p": 1, "the rest": 1}, "shares_within_0.3_eV_of_the_conduction_band_bottom_percent": {"Cl 3p": 70, "Ni 3d": 27, "Tl 6p": 1, "the rest": 2}, "shares_of_the_highest_filled_state_percent": {"Cl 3p": 100}, "shares_of_the_lowest_empty_state_percent": {"Cl 3p": 66, "Ni 3d": 28, "Tl 6p": 3, "the rest": 3}}, "ground_state": {"method": "r²SCAN+U+rVV10", "program": "our DFT code", "energy_above_hull_meV_per_atom": 153, "magnetic_order": "antiferromagnetic"}, "notes_on_the_results": {"notes": ["Part of Tl 6p lies far down, among the s bands, which pull its lower mark down to −14.6 eV, and can pull its centre too, which comes out at −4.86 eV, so neither is given as a value.", "The remaining notes are on the crystal's structure and ground state.", "The electrons with a U may settle in several states, and this is the lowest that a search found in this cell."]}, "run_times": {"this_property": ["Our DFT code, r²SCAN+U+rVV10 single point with density of states (16 atoms, 80 k-points, 441-point k-mesh for the density of states, spin-polarised): 85 s on 16 vCPUs (Intel Xeon)."]}}